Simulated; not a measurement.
{"formula": "Tl2PbFeBr6", "space_group": "P-1", "property": "magnetic ground state among collinear orders", "method": {"name": "r²SCAN+U+rVV10 (U = 2.5 eV on Fe)", "program": "dft", "known_error": "On oxides and halides with a U in our tests, it told rightly whether a magnet has a net moment or is an antiferromagnet in 158 of 184, missed measured ordered moments by 0.3 μB on average, and gave an order to 10 of 11 that really have none. Its competing phases and elements may have used any of our builds. Put on one zero, their energies agreed within 0.13 meV per atom in nine of ten, but about one magnetic run in fifty ended in another state."}, "notes": ["The moments are spins alone, and a site's is that within a sphere whose radius is about 0.4 of its atom's shortest bond.", "The values with spin–orbit coupling rest on a further run, with no atom moved and the spins started along c. All the others leave it out.", "In our tests on five chlorides and bromides, the gap in r²SCAN with a U was up to 1.5 eV too narrow.", "With spin–orbit coupling a gap in r²SCAN+U+rVV10 is usually too narrow, so it needn't be nearer the real one than the gap without.", "With a U, an order of the d orbitals can distort a crystal far more than it really does."], "caution": "Some of these results are doubtful; see the notes after them.", "values": {"magnetic_order": "antiferromagnetic", "kind_of_order_is_decided_in_this_method": true, "net_moment_μB_per_formula_unit": 0.0, "site_moments_μB": {"Fe": [3.61, -3.61]}, "with_spin_orbit": {"sizes_of_spin_moments_μB": {"Fe": 3.61}}, "without_it_on_the_same_k_points": {"sizes_of_spin_moments_μB": {"Fe": 3.61}}, "list_of_orders": [{"order": "the ground state's order (spins opposed in none of the Fe–Fe pairs at 7.53 Å and all at 7.67 Å)", "energy_meV_per_magnetic_atom": -4.6}, {"order": "spins opposed in half of the Fe–Fe pairs at 7.53 Å and none at 7.67 Å", "energy_meV_per_magnetic_atom": -4.6}, {"order": "spins opposed in half of the Fe–Fe pairs at 7.53 Å and all at 7.67 Å", "energy_meV_per_magnetic_atom": -4.4}, {"order": "spins opposed in all of the Fe–Fe pairs at 7.53 Å and none at 7.67 Å", "energy_meV_per_magnetic_atom": -4.3}, {"order": "parallel spins", "energy_meV_per_magnetic_atom": 0}]}, "structure": {"cell": {"a": 7.527, "b": 7.539, "c": 7.671, "alpha": 119.07, "beta": 91.36, "gamma": 117.1}, "sites": [["Tl", "2i", 0.2749, 0.506, 0.736], ["Pb", "1a", 0, 0, 0], ["Fe", "1f", 0.5, 0, 0.5], ["Br", "2i", 0.1726, 0.9436, 0.3109], ["Br", "2i", 0.299, 0.5255, 0.314], ["Br", "2i", 0.3455, 0.0261, 0.8126]], "relaxed_in": "r²SCAN+U+rVV10 (U = 2.5 eV on Fe)", "starting_structure": "a calculated one from the Alexandria database"}, "ground_state": {"method": "r²SCAN+U+rVV10", "program": "dft", "energy_above_hull_meV_per_atom": 58}, "notes_on_the_results": {"notes": ["By their coarse meshes of k-points, the list's energies can be several meV off.", "The crystal's relaxation began in space group R3 with 10 atoms in the primitive cell, and didn't keep that symmetry.", "Spins are parallel out to 7.53 Å, and opposed in all of the Fe–Fe pairs at 7.67 Å and in all at 7.71 Å. The spins form alternating (001) layers, 6.4 Å apart. With its spins parallel, the net moment is 4.00 μB per formula unit, which counts the spin outside the spheres too.", "This is the lowest state found from nine collinear starts. The list's distances and energies, per Fe, are from rougher runs with fewer k-points, on the structure relaxed from parallel spins. With the full k-points, and relaxed only where that promised a gain, this state lies 4.6 meV per Fe below parallel spins. Relaxing this order promised next to no gain, so its structure is the one to which the parallel start relaxed. The list leaves out further states, from −1.0 up.", "The electrons with a U may settle in several states, and this is the lowest that a search found in this cell. The orbitals with a U have less symmetry than the starting structure, and the atoms were free to follow. A run that starts from free atoms' orbitals, with high parallel spins, ends instead in a metal. That lies 74 meV per atom above the lowest state that a search of the orbitals finds, with both on a starting guess that a learned potential had relaxed and DFT hadn't."]}}